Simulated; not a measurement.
{"formula": "Sc4CoPd3", "space_group": "P4/mmm", "property": "relaxed structure and formation energy", "method": {"name": "r²SCAN", "program": "dft", "known_error": "On magnetic metals in our tests, it missed measured formation enthalpies by 0.08 eV per atom and volumes by 2% on average. Its competing phases and elements may have used one too. Put on one zero, their energies agreed within 0.13 meV per atom in nine of ten, but about one magnetic run in fifty ended in another state."}, "notes": ["A learned potential took the relaxation's first steps, and DFT finished it. No distortion of lower symmetry was looked for, except any that an order of spins or orbitals brings, so the crystal may be unstable against one.", "The hull is built from a list of measured and predicted phases of these elements, in the same method. Most of those were relaxed by a learned potential and then loosely by DFT, which in a few left the potential's cell as it was.", "In our tests the cohesive energies of 22 transition metals missed by 0.4 eV per atom on average, and a compound carries its elements' errors in proportion.", "The states at the Fermi level are averaged over about 0.1 eV.", "A label such as Sc1 counts that element's sites, in the structure's order.", "The formation energy is relative to hcp Sc (ferromagnetic in r²SCAN, unlike the real metal; the moments lower that metal by about 40 meV per Sc atom), ferromagnetic fcc Co (lower in r²SCAN than its usual form) and fcc Pd (ferromagnetic in r²SCAN, unlike the real metal; the moments lower that metal by about 10 meV per Pd atom).", "Our list of phases has no other structure of this formula, so none was compared.", "r²SCAN puts the magnetic metals Cr, Fe and Co too low in energy beside many of their compounds, so one that has been made can seem unstable, most of all where that element is among its competing phases. In our tests, the formation energies of CoSb, Co₂P, Zr₂Co, HfCo₂, FeGe, FeSi and Cr₃Si lay about 0.1 to 0.2 eV per atom above measured ones, but those of Pt's alloys with Cr or Fe (CrPt₃, FePt, FePt₃ and Fe₃Pt) lay about as far below.", "r²SCAN can give a metal moments that are too large, or that the real one lacks, and can choose the wrong order."], "values": {"formation_energy_eV_per_atom": -0.766, "energy_above_hull_meV_per_atom": 7, "cohesive_energy_eV_per_atom": 4.91, "band_gap_eV": 0.0, "states_at_fermi_level_per_eV_per_atom": 0.51, "unenhanced_sommerfeld_coefficient_mJ_per_K2_per_mol_of_atoms": 1.2, "density_g_per_cm3": 6.68, "volume_Å3_per_atom": 17.33, "magnetic_order": "antiferromagnetic", "kind_of_order_is_decided_in_this_method": true, "net_moment_μB_per_formula_unit": 0.0, "dimensions_of_bonding": 3, "is_polar": false, "nearest_neighbours_Å": {"Sc–Co": 2.76, "Sc–Pd": 2.81}, "neighbours": {"Sc1": "4 Co at 2.76 Å, 4 Pd at 2.88 Å and 6 Sc (1 at 3.03, 4 at 3.27 and 1 at 3.33 Å)", "Sc2": "8 Pd (4 at 2.81 and 4 at 2.84 Å) and 6 Sc (4 at 3.27, 1 at 3.32 and 1 at 3.33 Å)", "Co": "8 Sc at 2.76 Å and 2 Pd at 3.23 Å", "Pd1": "8 Sc at 2.84 Å and 6 Pd at 3.27 Å", "Pd2": "8 Sc (4 at 2.81 and 4 at 2.88 Å), 1 Co at 3.23 Å and 5 Pd at 3.27 Å"}, "shortest_distances_of_other_pairs_Å": {"Co–Co": 3.27}, "lowest_mixture_of_other_formulas": [{"formula": "Sc2CoPd", "space_group": "P4/mmm", "share_of_atoms": 0.5, "formation_energy_eV_per_atom": -0.637, "structure_is_from": "Alexandria"}, {"formula": "ScPd", "space_group": "Pm-3m", "share_of_atoms": 0.5, "formation_energy_eV_per_atom": -0.908, "structure_is_from": "the Materials Project"}], "energy_above_that_mixture_meV_per_atom": 7}, "structure": {"cell": {"a": 3.265, "c": 13.005}, "sites": [["Sc", "2g", 0, 0, 0.1166], ["Sc", "2g", 0, 0, 0.3723], ["Co", "1c", 0.5, 0.5, 0], ["Pd", "1d", 0.5, 0.5, 0.5], ["Pd", "2h", 0.5, 0.5, 0.2487]], "relaxed_in": "r²SCAN", "before_relaxation": {"source": "a calculated one from the Alexandria database", "space_group": "P4/mmm", "cell": {"a": 3.24, "c": 13.232}, "sites": [["Sc", "2g", 0, 0, 0.1132], ["Sc", "2g", 0, 0, 0.3705], ["Co", "1c", 0.5, 0.5, 0], ["Pd", "1d", 0.5, 0.5, 0.5], ["Pd", "2h", 0.5, 0.5, 0.244]]}}, "notes_on_the_results": {"notes": ["The relaxed crystal is itself among the listed phases, one from Alexandria."]}, "run_times": {"relaxation_and_ground_state": ["The learned potential PET-OMat, first guess at the structure, which DFT may not use (8 atoms): 10 s on 4 vCPUs (AMD EPYC).", "r²SCAN single point, 7 runs: from 11 s (8 atoms, 324 k-points, light settings) to 55 s (16 atoms, 162 k-points, spin-polarised, light settings) on 4 vCPUs (AMD EPYC), summing to 2.9 min.", "r²SCAN single point, 6 runs (spin-polarised): from 15 s (16 atoms, 216 k-points, light settings) to 51 s (32 atoms, 108 k-points, light settings) on 16 vCPUs (AMD EPYC), summing to 2.7 min.", "r²SCAN relaxation, 4 runs (spin-polarised): from 27 s (8 atoms, 256 k-points, 10 steps) to 43 s (16 atoms, 324 k-points, 4 steps) on 16 vCPUs (AMD EPYC), summing to 2.2 min.", "r²SCAN single point with band energies (16 atoms, 324 k-points, bands at 100 k-points, spin-polarised): 41 s on 16 vCPUs (AMD EPYC).", "Together these used 1.7 vCPU-hours."]}}